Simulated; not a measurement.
{"formula": "Y6RuBi2", "space_group": "P-62m", "property": "a calculation that gave no result", "of": {"calculation": "magnetocrystalline anisotropy", "settings": {"functional": "r2SCAN", "self-consistent": false}}, "method": {"name": "magnetocrystalline anisotropy, for the crystal as relaxed in r²SCAN+rVV10", "program": "dft"}, "caution": "The crystal's structure or ground state is in some doubt; see the notes after the results.", "structure": {"cell": {"a": 8.338, "c": 4.179}, "sites": [["Y", "3f", 0.3968, 0, 0], ["Y", "3g", 0.7644, 0, 0.5], ["Ru", "1a", 0, 0, 0], ["Bi", "2d", "1/3", "2/3", 0.5]], "relaxed_in": "r²SCAN+rVV10", "starting_structure": "a calculated one from the Open Quantum Materials Database"}, "ground_state": {"method": "r²SCAN+rVV10", "program": "dft", "energy_above_hull_meV_per_atom": 7, "magnetic_order": "ferromagnetic"}, "notes_on_the_results": {"notes": ["The anisotropy is not settled, since the spins' response to spin–orbit coupling could not be solved.", "The remaining notes are on the crystal's structure and ground state.", "DFT often gives a metal weak moments that the real one lacks, so this one's may not be real."]}, "run_times": {"this_calculation": ["r²SCAN single point with force-theorem magnetic anisotropy, stopped by an error (9 atoms, 225 k-points, spin-polarised): 2.2 min on 16 vCPUs (AMD EPYC)."]}}